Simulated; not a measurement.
{"film": "amorphous In–Ga–Zn oxide (In:Ga:Zn = 2:2:1)", "defect": "a proton", "series": "Protons in whole cells of amorphous In–Ga–Zn oxides, from film to film", "method": "Plane-wave PAW DFT in our DFT code, at the one k-point (¼, ¼, ¼) and at the film's own fixed lattice. r²SCAN found the structures, with the middle of a smooth cutoff at 330 eV in the searches and then at 540 eV. HSE06, DD-PBE0 and HISS are single points at those structures, at 510 eV. DD-PBE0 has 1/ε∞ = 0.278 of exact exchange, by the film's calculated ε∞, and HISS is a double range-separated hybrid. An even number of electrons was relaxed without spin, and then tested for a lower magnetic state in r²SCAN, but not in the hybrids. \"HSE06, relaxed\" has each structure converged again in HSE06. The search alone was at the k-point (½, ½, ½). A site is named by the metals about its O in the perfect film. The proton was relaxed from three starts on every O, and from more on the lower ones, with no anneal of the film. The hydride was relaxed in holes throughout the cell, and again about the lowest. A minimum or a hop wasn't kept if its atoms that move over 0.5 Å are 20 or more, and form a chain across the cell, and so join their own images. A glass can relax for good when it's disturbed. So at low or limiting minima the defect was undone and the film relaxed, and any gain of over 0.05 eV was added back there, and at each minimum that is nearer to that film than to the first. That test can miss a gain, so a low site may still owe some of its depth to one. It can also find a gain that a form hadn't taken, which puts that form too high. At −1, H was also searched throughout the cell as a hydroxyl beside two electrons that metals trap, mostly by drawing two metals together as the O between them made way. That search was at (¼, ¼, ¼), and passed over any form whose undoing left the glass itself lower. Each such form has its own correction for images. It had no hops, so how fast it arises is unknown. The table's energies are r²SCAN single points at 540 eV on the search's structures. An O's lowest minimum may also be one that the search for hops came upon, and the low sites were searched hardest. The cell's lowest were relaxed again at 540 eV. A linear fit of ours, of the hybrids' energies to interatomic distances, then picked any further minima of charge +1 that a hybrid might put under the lowest, and up to three of those were converged too. One was passed over if it lay in another relaxed film, or if its own or a neighbour's undoing showed a gain in r²SCAN, or by that fit one of over half its depth in a hybrid. No value is the fit's. A formation energy has the Fermi level at the same method's conduction edge, with the atoms at rest, counts O from ½O₂ and H from ½H₂, and has Kumagai and Oba's correction for a charge's images, as the mean over the cell's converged structures at that charge. The level is the Fermi level at which the lowest forms that were found at the two charges tie, wherever they lie in the cell. It's counted from that edge, so one in the gap is negative. Lengths, charges and harmonic wavenumbers are r²SCAN's. In, Ga and Zn count as bonded to O within 2.65, 2.35 and 2.5 Å, and to H within 2.45, 2.2 and 2.25. A bond to O is broken or made if it passes that by 0.15 Å on both sides.", "film's_making": "The film is modelled by 8 cubic, periodic and stoichiometric cells of 168 atoms, with no surface and no hydrogen of their own. A learned potential cooled each from a melt, at 10 K/ps from 1,900 to 700 K, at no pressure. r²SCAN relaxed the cells to zero pressure, though a cube keeps a shear stress of about 1 GPa, and aged them: it put a vacancy (neutral, and +2) or a proton at each O, or a hydride beside each metal atom, relaxed, undid that and relaxed again, and kept any form that was over 0.04 eV lower with no O–O or metal–metal bond. A wider search can still find lower ones. A sputtered or ALD film isn't made so, and its structure may differ.", "known_errors": "In six cells of different compositions, r²SCAN's search for the proton went on with more starts at every O and about 70% more hops, which lowered the lowest site in one, by 0.06 eV. An anneal by a learned potential, of 32 ps at up to 900 K, then led to a deeper site in two, by 0.12 and 0.18 eV (9 and 15% of the long-range barrier), or in all six, by up to 0.5, if changes that span the cell count. None of those cells was of lowered density. Some of a site's depth in a hybrid may be a gain of the film's that r²SCAN lacks. The remaining tests were of defects at single sites in such films. Forms in five compositions were relaxed again in cells eight times as large, in r²SCAN at the lower cutoff and with no new search. Some bare vacancies then gave their electrons to the band, and fell by 0.4 to 1.5 eV (30% of r²SCAN's gap or more), so the small cell can hold forms that a film wouldn't. They were all three neutral ones whose filled level lay within 0.3 eV of the conduction edge, three of 13 from there to 0.7, and seven of nine at +1 within 0.6, but none of 13 deeper forms. With electrons kept at the defect, 39 levels moved by 0.05 eV (root mean square; 4% of that gap), and 81 formation energies by 0.06, but 20 others, in which more than five atoms move over 0.5 Å, by 0.18 (15%). At the same structures, 16 r²SCAN levels differed in VASP by 0.04 eV, and 40 formation energies by 0.07 (root mean squares; 3 and 5% of the gap). From each method's conduction edge, 29 levels lay on average 0.57 eV higher in r²SCAN than in the RPA with G₀W₀'s edge, and 0.40 higher in HSE06 (19 and 14% of G₀W₀'s gap). DD-PBE0's and HISS's differed from the RPA's by 2 and 5% of it (root mean squares), though their gaps are 17% wider. Those tests were made before the hydroxyl was searched at −1. With about twice the starts its energy stayed within 0.05 eV at 17 of 24 sites, fell at six, by up to 0.3 eV (about 25% of r²SCAN's gap), and rose at one, by 0.4. A site then also starts from the whole cell's other minima, which lowered about one in eight, by a median of 0.3 eV and up to 1.2. Others may be missed by as much. In cells eight times as large, 20 forms with two electrons trapped beside one H were relaxed again too. Five of the nine whose filled level lay over r²SCAN's conduction edge or within 0.3 eV of it gave them to the band, but none of 11 deeper ones. With their electrons kept, their levels moved by 0.05 eV (root mean square; 3% of r²SCAN's gap). With the hydroxyl, 13 r²SCAN levels differed in VASP by 0.02 eV (2% of the gap), and 11 lay on average 0.57 eV over the RPA's, HSE06's 0.36 over, DD-PBE0's 0.04 under and HISS's 0.06 over (19, 12, 1 and 2% of G₀W₀'s gap). The correction for images puts its whole charge at the H, which by a model of two point charges lowers its level by about 0.02 eV.", "lab_check": "We found no measured thermodynamic level or formation energy of this defect in an amorphous film, so those and their trends with composition are unchecked. r²SCAN and HSE06 make H a shallow donor in crystalline ZnO, In₂O₃ and β-Ga₂O₃, as H or muonium is observed to be, while DD-PBE0 and HISS put its (+1/−1) level 0.3 eV under β-Ga₂O₃'s conduction edge. In dense amorphous InGaZnO₄ each method makes the lowest H⁺ stabler than the lowest H⁻ up to the conduction edge, in all eight cells, and in HSE06 no neutral atom was stable at any of 58 sites, as measured carriers and muons imply. A hydroxyl beside two trapped electrons, which was searched after that check, is stabler than the cell's lowest H⁺ at the edge in one of them in DD-PBE0 and HISS, and in none in r²SCAN or HSE06. With no bar set, H⁻'s filled level there (at the 50 or so sites where it stood out from the valence band) was on average 27% shallower in HSE06 than a measured state that grows with H but may be OH's, and 3 to 6% deeper in HISS and DD-PBE0. Five of hydrogen's harmonic wavenumbers in crystalline ZnO and In₂O₃ were 5.3% from measured ones in r²SCAN (root mean square, with the stretches' anharmonicity taken out), which just misses our bar of 5%. HSE06's gap of amorphous InGaZnO₄ is 21% under measured ones, and DD-PBE0's and HISS's are 8 to 9% over.", "cell": {"name": "cell 1", "atoms": "In28 Ga28 Zn14 O98", "side_Å": 12.92, "film's_density_g/cm³": 5.88, "defects_per_cm³": "5e+20"}, "table_in_r²SCAN": {"columns": "the O and its metals; and at its lowest minimum, H's distances to that O and to the next in Å, the furthest move of an atom of the film in Å, and the energy. Energies are in eV, over the table's lowest.", "rows": ["70 InGa2 1.019 1.55 0.9 0.65", "71 In3 0.975 1.94 0.2 0.46", "72 In2Ga 0.976 2.34 0.2 0.47", "73 In2Ga 0.998 1.92 0.4 0.99", "74 In3Ga 0.991 1.78 1.0 0.67", "75 Ga3 0.984 2.10 1.9 0.70", "76 Ga2Zn 0.977 1.97 0.6 0.88", "77 InGa2 1.031 1.58 1.2 1.00", "78 InGaZn 0.990 1.76 0.3 0.67", "79 In3Ga 1.063 1.49 1.2 1.61", "80 Ga2Zn 0.977 2.18 0.5 0.86", "82 InGaZn 0.974 2.03 1.9 0.52", "83 In2Ga 0.990 1.71 0.4 1.00", "84 In2GaZn 0.998 1.80 0.7 1.38", "85 In2Ga 0.967 2.59 1.2 0.57", "86 In2Ga 0.983 1.86 0.4 0.93", "87 Ga2Zn 0.984 1.91 0.4 0.69", "88 InGaZn 0.972 2.37 1.0 0.03", "89 In2GaZn 0.979 1.98 1.3 0.21", "90 In2Ga 0.975 2.38 0.4 0.69", "91 In2GaZn 0.997 1.67 0.7 1.28", "92 InGa2Zn 0.982 1.89 1.1 1.24", "93 In3Ga 1.006 1.61 0.6 0.89", "94 InGa2 0.971 2.08 0.3 0.98", "95 InGaZn 0.988 1.81 0.2 0.36", "96 In2Zn2 0.969 2.43 1.0 1.03", "97 InGaZn 1.008 1.64 0.2 1.19", "98 Ga2Zn 0.964 2.05 0.4 0.44", "99 InGa2 0.971 2.38 0.5 1.41", "100 InGa2 0.982 1.74 0.7 0.56", "101 InGa2 0.966 2.16 1.1 0.34", "102 InGa2 0.973 2.28 0.4 0.65", "103 InGaZn2 0.970 2.65 1.1 0.94", "104 Ga2Zn 0.978 2.29 0.4 1.34", "105 InGa2Zn 1.005 1.65 0.7 1.59", "106 In2Ga 0.985 1.85 0.3 1.10", "107 InGa2Zn 0.975 1.97 0.5 1.17", "108 InGaZn 1.005 1.64 0.6 0.34", "109 In3Zn 0.975 2.07 1.6 0.63", "110 Ga2Zn 0.991 1.84 1.1 0.71", "111 InGa3 1.003 1.58 0.9 1.02", "112 In2Ga 0.981 2.06 1.1 0.47", "113 In2Ga 0.971 2.43 0.3 0.74", "114 InGaZn 0.995 1.78 1.1 0.71", "115 In3 0.980 1.94 0.7 0.80", "116 Ga2Zn 0.983 1.80 1.1 0.71", "117 In2Ga 0.984 2.15 0.2 1.05", "118 In2GaZn 0.996 1.84 0.8 1.02", "119 InGaZn 0.976 2.22 0.7 0.87", "120 In2GaZn 0.994 1.62 0.4 1.17", "121 In3Ga 0.973 2.08 0.7 1.25", "122 InGa2 1.003 1.61 1.1 0.31", "123 InGaZn 0.989 2.09 0.5 0.66", "124 Ga3 1.006 1.62 0.6 1.21", "125 InGaZn 0.993 1.87 0.7 0.60", "126 InGa2 1.059 1.37 0.5 0.69", "127 In2Ga 0.989 1.90 0.9 0.70", "129 In3Ga 0.978 2.06 0.6 0.87", "130 In3Ga 1.029 1.46 1.0 0.83", "131 In2GaZn 0.995 1.67 0.4 1.76", "132 In2Zn2 1.019 1.66 2.0 0.32", "133 InGaZn2 0.978 1.91 2.1 0.24", "134 In3Zn 1.010 1.46 0.6 0.87", "135 InGaZn 1.023 1.59 0.4 0.60", "136 In2GaZn 1.019 1.59 0.5 1.69", "137 InGa2 0.980 2.09 1.0 0.87", "138 In2GaZn 0.972 2.16 0.7 0.22", "139 InGaZn 1.002 1.63 0.3 0.14", "140 InGa2 0.998 1.61 1.1 1.24", "141 InGa2 0.983 1.94 1.4 0.71", "142 In3 0.998 1.76 1.1 0.61", "143 InGaZn2 0.991 1.59 1.2 0.75", "144 In3Ga 0.976 2.16 0.8 1.33", "145 InGa2 0.967 2.40 0.7 0.42", "146 In2GaZn 0.983 1.83 0.5 1.36", "147 In3Ga 0.991 1.94 0.9 1.12", "148 InGaZn 1.018 1.69 0.7 0.89", "149 In2Ga 0.993 1.90 0.2 0.65", "150 In4 1.010 1.55 0.4 0.49", "151 In2GaZn 0.972 2.44 1.2 0.74", "152 In2Ga 0.970 2.11 0.2 0.68", "153 In2Ga 1.024 1.50 1.0 0.72", "154 In2Zn2 0.991 1.78 0.8 1.31", "155 In3Zn 1.019 1.59 0.8 0.76", "156 InGaZn 0.988 1.70 1.2 0.23", "158 InZn2 0.995 1.69 0.4 0.47", "159 In2GaZn 1.011 1.58 0.5 0.63", "160 In3 1.022 1.56 1.0 0.54", "161 InGa2 0.982 2.01 0.7 0.62", "162 GaZn2 1.022 1.51 1.0 0.55", "163 In2Ga2 0.995 1.79 0.9 1.95", "164 InGa2Zn 0.992 1.66 1.3 0.36", "165 In3 0.973 2.30 0.7 0.25", "166 InGaZn 0.972 2.16 0.3 1.41", "167 In3Zn 0.990 1.80 2.1 0.00"], "mean_eV": 0.8, "standard_deviation_eV": 0.39, "mean_by_metals_eV": {"In3": "0.53 at 5 sites", "In3Zn": "0.57 at 4 sites", "InGaZn": "0.62 at 15 sites", "InGaZn2": "0.65 at 3 sites", "InGa2": "0.75 at 14 sites", "In2Ga": "0.77 at 14 sites", "Ga2Zn": "0.80 at 7 sites", "In2Zn2": "0.89 at 3 sites", "In2GaZn": "1.04 at 11 sites", "In3Ga": "1.07 at 8 sites", "InGa2Zn": "1.09 at 4 sites"}}, "O_on_which_no_minimum_was_kept": {"InGa2Zn": 2, "InGa2": 1}, "cell's_gap_eV": {"r²SCAN": 1.49, "HSE06": 2.59, "DD-PBE0": 3.56, "HISS": 3.53, "HSE06, relaxed": 2.65}, "lowest_at_charge_+1": [{"site": "O 167 (In3Zn)", "its_metals_in_the_perfect_film_(and_how_many_O_each_has)": "Zn at 1.94 Å (4 O), In at 2.17 Å (5 O), In at 2.23 Å (6 O), In at 2.29 Å (6 O)", "hydrogen_is": "a hydroxyl", "hydrogen": [{"nearest_O_Å": 0.99, "next_O_Å": 1.8, "between_those_O_Å": 2.78, "nearest_O's_metals": "In at 2.32 Å (6 O), In at 2.34 Å (5 O), In at 2.35 Å (6 O)", "Bader_charge_e": 0.61}], "H's_wavenumbers_cm⁻¹": [3253, 1053, 976], "film's_change": {"furthest_move": "Zn by 2.12 Å", "move_over_0.5_Å": "1 Zn, 5 O and 2 In", "bonds_broken": "3 In–O, 1 Ga–O and 2 Zn–O", "bonds_made": "3 In–O and 2 Zn–O"}, "atoms_within_3.5_Å_xyz": "H 0.00 0.00 0.00; O -0.50 -0.02 -0.86; O 0.98 -0.22 1.49; O -0.03 -2.64 0.18; In 0.32 -1.95 -1.86; Zn -1.87 -2.06 0.78; O -2.66 -0.42 1.15; In -0.27 1.73 -2.40; Zn 0.39 1.08 2.74; In -2.83 0.08 -0.94; O 2.99 -0.41 -0.54; In 1.33 -2.33 1.74; O -0.53 3.07 -0.80; O 1.21 -0.37 -2.98; In 2.95 0.56 1.31; O -1.43 1.93 2.35", "formation_energy_eV": {"r²SCAN": -1.22, "HSE06": -0.95, "DD-PBE0": -0.54, "HISS": -0.59, "HSE06, relaxed": -0.92}}, {"site": "O 167 (In3Zn)", "its_metals_in_the_perfect_film_(and_how_many_O_each_has)": "Zn at 1.94 Å (4 O), In at 2.17 Å (5 O), In at 2.23 Å (6 O), In at 2.29 Å (6 O)", "hydrogen_is": "a hydroxyl", "hydrogen": [{"nearest_O_Å": 0.986, "next_O_Å": 1.77, "between_those_O_Å": 2.75, "nearest_O's_metals": "In at 2.23 Å (6 O), In at 2.24 Å (5 O)", "Bader_charge_e": 0.61}], "H's_wavenumbers_cm⁻¹": [3307, 1089, 873], "film's_change": {"furthest_move": "Zn by 1.97 Å", "move_over_0.5_Å": "1 Zn, 4 O and 1 In", "bonds_broken": "2 In–O, 1 Ga–O and 2 Zn–O", "bonds_made": "1 In–O and 2 Zn–O"}, "atoms_within_3.5_Å_xyz": "H 0.00 0.00 0.00; O -0.52 -0.05 -0.84; O 0.82 -0.22 1.56; O -0.16 -2.64 0.22; In 0.15 -1.93 -1.82; Zn -1.96 -1.95 0.74; In -0.55 1.69 -2.25; O 2.82 -0.36 -0.52; Zn 0.20 1.10 2.78; O -2.89 -0.39 1.15; In 2.76 0.59 1.35; In 1.18 -2.32 1.79; O 1.06 -0.41 -3.00; O -0.77 3.09 -0.72; O -1.63 1.95 2.38", "formation_energy_eV": {"r²SCAN": -1.21, "HSE06": -0.96, "DD-PBE0": -0.57, "HISS": -0.64, "HSE06, relaxed": -0.94}}, {"site": "O 88 (InGaZn)", "its_metals_in_the_perfect_film_(and_how_many_O_each_has)": "Ga at 1.84 Å (5 O), Zn at 1.91 Å (4 O), In at 2.08 Å (5 O)", "hydrogen_is": "a hydroxyl", "hydrogen": [{"nearest_O_Å": 0.972, "next_O_Å": 2.37, "between_those_O_Å": 3.31, "nearest_O's_metals": "Ga at 1.98 Å (5 O), Zn at 2.00 Å (4 O), In at 2.29 Å (5 O)", "Bader_charge_e": 0.61}], "H's_wavenumbers_cm⁻¹": [3646, 911, 814], "film's_change": {"furthest_move": "Ga by 1.04 Å", "move_over_0.5_Å": "1 Ga, 1 Zn and 2 O", "bonds_broken": "1 Ga–O and 1 Zn–O", "bonds_made": "1 Ga–O and 2 Zn–O"}, "atoms_within_3.5_Å_xyz": "H 0.00 0.00 0.00; O 0.04 -0.97 0.01; O -0.48 2.24 -0.59; O 1.86 0.22 -1.47; Ga 0.92 -1.55 -1.67; Zn -1.75 -1.76 -0.41; In 0.73 -1.68 2.08; O 2.11 -0.17 1.85; Zn 1.35 2.25 -1.20; O -1.26 -1.04 2.50; O -0.85 -2.35 -2.02; In 3.24 0.21 0.10; O -1.96 0.52 -2.67; Ga -0.74 3.15 0.98; O -3.32 -0.66 -0.47", "formation_energy_eV": {"r²SCAN": -1.19, "HSE06": -1.09, "DD-PBE0": -0.72, "HISS": -0.87, "HSE06, relaxed": -1.06}}], "lowest_H⁻_at_charge_−1,_from_162_starts": [{"hydrogen_is": "H on metal", "hydrogen": [{"nearest_O_Å": 2.619, "its_metals": "In at 1.89 Å (5 O), In at 1.91 Å (5 O)", "Bader_charge_e": -0.48}], "H's_wavenumbers_cm⁻¹": [1560, 867, 670], "film's_change": {"furthest_move": "O by 0.44 Å"}, "atoms_within_3.5_Å_xyz": "H 0.00 0.00 0.00; In -1.09 1.03 1.15; In 1.72 -0.82 0.13; O 0.85 -2.12 -1.28; O -0.02 2.68 0.22; O -1.64 -0.89 2.02; O -2.55 1.00 -0.42; O 2.49 1.08 0.69; O 1.37 -1.35 2.17; Zn 0.56 2.46 -1.59; O 0.36 1.66 2.66; O 0.99 1.03 -2.81; Ga 1.53 2.50 1.48; O 2.96 -0.35 -1.66; In -0.97 -3.07 -1.19", "formation_energy_eV": {"r²SCAN": 0.99, "HSE06": 0.86, "DD-PBE0": 0.44, "HISS": 0.49, "HSE06, relaxed": 0.81}}, {"hydrogen_is": "H on metal", "hydrogen": [{"nearest_O_Å": 2.606, "its_metals": "Zn at 1.62 Å (3 O), In at 2.01 Å (4 O)", "Bader_charge_e": -0.44}], "H's_wavenumbers_cm⁻¹": [1590, 870, 704], "film's_change": {"furthest_move": "O by 1.27 Å", "move_over_0.5_Å": "1 O and 1 Zn", "bonds_broken": "1 In–O and 1 Zn–O", "bonds_made": "1 In–O"}, "atoms_within_3.5_Å_xyz": "H 0.00 0.00 0.00; Zn -0.26 -0.31 1.57; In 1.27 1.52 -0.37; O -0.51 2.55 -0.12; O 2.51 -0.11 -0.72; O -0.29 0.87 -2.55; Ga -1.49 1.74 -1.47; O -1.48 1.02 2.26; O 1.18 -2.62 -0.59; O 1.52 -0.78 2.40; O -0.79 -2.16 1.95; Ga -0.24 -3.10 0.47; In 1.68 -1.39 -2.49; Zn 2.98 -0.98 1.06; Ga -1.39 2.65 1.51; O -3.12 1.12 -0.99", "formation_energy_eV": {"r²SCAN": 0.99, "HSE06": 0.96, "DD-PBE0": 0.57, "HISS": 0.71, "HSE06, relaxed": 0.92}}], "level_(+1/−1)_with_H⁻_alone_at_−1,_from_the_conduction_edge_eV": {"r²SCAN": 1.11, "HSE06": 0.98, "DD-PBE0": 0.58, "HISS": 0.68, "HSE06, relaxed": 0.94}, "methods_agree_on_its_sign": true, "lowest_hydroxyls_beside_two_trapped_electrons_at_charge_−1,_from_390_starts": [{"hydrogen_is": "a hydroxyl", "hydrogen": [{"nearest_O_Å": 0.989, "next_O_Å": 1.78, "between_those_O_Å": 2.76, "nearest_O's_metals": "Ga at 1.90 Å (4 O), Ga at 2.03 Å (5 O)", "Bader_charge_e": 0.62}], "trapped_electrons": {"of_the_highest_filled_level": "Zn with 3 O has 22% (and gains 0.45 e), In with 4 O has 18% (and gains 0.56 e)", "closest_of_those_metals": "Zn–In at 2.64 Å, against 3.38 in the perfect film"}, "H's_wavenumbers_cm⁻¹": [3243, 1196, 825], "film's_change": {"furthest_move": "O by 1.62 Å", "move_over_0.5_Å": "3 O and 2 Zn", "bonds_broken": "2 In–O and 2 Zn–O", "bonds_made": "1 In–O and 1 Zn–O"}, "atoms_within_3.5_Å_xyz": "H 0.00 0.00 0.00; O 0.65 -0.11 0.74; O -1.20 -0.12 -1.31; Ga -0.28 -0.27 2.39; Ga 2.39 -0.75 -0.09; O -1.93 0.26 1.76; O 1.45 -2.06 -0.94; Zn 0.05 -1.50 -2.23; In -2.71 -0.85 -0.01; Ga -1.25 1.45 -2.23; O -0.21 2.76 -1.43; O -1.67 -2.55 0.70; Zn 2.06 1.75 1.65; O 3.01 1.02 -0.01; O 0.43 2.77 1.82; In 0.31 -3.46 0.13; O 1.28 0.38 3.22", "formation_energy_eV": {"r²SCAN": 0.63, "HSE06": 0.53, "DD-PBE0": 0.18, "HISS": 0.43, "HSE06, relaxed": 0.48}, "notes": ["Here, in r²SCAN and HSE06, the highest filled level lies over the conduction edge or within 0.3 eV of it, so in a larger cell the band may take its electrons.", "The film doesn't go back once this form is undone, but in r²SCAN stays 0.68 eV over where it began, which could hide a gain of its own."]}, {"hydrogen_is": "a hydroxyl", "hydrogen": [{"nearest_O_Å": 0.99, "next_O_Å": 1.67, "between_those_O_Å": 2.64, "nearest_O's_metals": "In at 2.08 Å (5 O), In at 2.13 Å (6 O)", "Bader_charge_e": 0.6}], "trapped_electrons": {"of_the_highest_filled_level": "In with 4 O has 19% (and gains 0.56 e), In with 4 O has 18% (and gains 0.52 e)", "closest_of_those_metals": "In–In at 2.85 Å, against 3.55 in the perfect film"}, "H's_wavenumbers_cm⁻¹": [3152, 1147, 946], "film's_change": {"furthest_move": "O by 1.76 Å", "move_over_0.5_Å": "6 O, 1 Zn and 1 In", "bonds_broken": "4 In–O and 1 Zn–O", "bonds_made": "3 In–O and 1 Zn–O"}, "atoms_within_3.5_Å_xyz": "H 0.00 0.00 0.00; O -0.29 0.56 0.76; O 0.18 -0.79 -1.46; Ga 1.16 0.77 -1.93; In -1.27 2.22 -0.03; O 1.96 -1.19 1.15; In -1.98 -1.47 -0.90; In 1.09 0.36 2.37; O 0.03 2.18 -1.73; O 2.53 0.94 -0.72; In 1.21 -2.49 -0.71; O -0.84 -3.18 -0.20; Ga 3.41 -0.51 0.08", "formation_energy_eV": {"r²SCAN": 0.76, "HSE06": 0.48, "DD-PBE0": 0.05, "HISS": 0.06, "HSE06, relaxed": 0.44}, "notes": ["Here, in r²SCAN, the highest filled level lies over the conduction edge or within 0.3 eV of it, so in a larger cell the band may take its electrons."]}, {"hydrogen_is": "a hydroxyl", "hydrogen": [{"nearest_O_Å": 0.963, "next_O_Å": 2.36, "between_those_O_Å": 2.7, "nearest_O's_metals": "In at 2.14 Å (6 O), In at 2.15 Å (5 O)", "Bader_charge_e": 0.56}], "trapped_electrons": {"of_the_highest_filled_level": "In with 3 O has 28% (and gains 0.86 e), In with 5 O has 8% (and gains 0.18 e)", "closest_of_those_metals": "In–In at 3.18 Å, against 3.80 in the perfect film"}, "H's_wavenumbers_cm⁻¹": [3783, 786, 543], "film's_change": {"furthest_move": "O by 3.02 Å", "move_over_0.5_Å": "3 O and 1 In", "bonds_broken": "2 In–O", "bonds_made": "1 In–O"}, "atoms_within_3.5_Å_xyz": "H 0.00 0.00 0.00; O 0.56 0.55 0.56; O 1.50 -1.75 -0.49; O -2.03 1.48 0.34; In -0.66 1.61 1.96; In 2.39 -0.49 0.98; In -0.31 -2.74 -0.40; O -2.05 -2.00 0.50; O 1.60 1.47 -2.10; O -1.04 -0.32 2.92; Zn 1.08 2.82 -0.85; O -0.91 -2.00 -2.26; In 2.23 -0.80 -2.19; Ga -1.91 2.34 -1.32; O 0.47 3.19 0.94; Ga -2.45 -1.17 2.12", "formation_energy_eV": {"r²SCAN": 0.76, "HSE06": 0.56, "DD-PBE0": 0.18, "HISS": 0.38, "HSE06, relaxed": 0.53}, "notes": ["The film doesn't go back once this form is undone, but in r²SCAN stays 1.64 eV over where it began, which could hide a gain of its own."]}], "that_level_with_the_lower_of_H⁻_and_a_hydroxyl_beside_two_trapped_electrons_eV": {"r²SCAN": 0.92, "HSE06": 0.79, "DD-PBE0": 0.38, "HISS": 0.46, "HSE06, relaxed": 0.75}, "methods_agree_on_that_one's_sign": true, "note_on_it": "In r²SCAN it rests on a shallow trap, whose electrons the band may take in a larger cell.", "notes": ["The defect was undone at 77 minima of charge +1, and gains of up to 0.23 eV were added back at 11 of all 334."], "run_times": ["rough r²SCAN relaxations of a search, in our DFT code, 152 runs (168 to 169 atoms): 144 to 3,653 s each on 4 vCPUs (AMD EPYC, Intel Xeon).", "rough r²SCAN relaxations of a search, in our DFT code, 27 runs (168 to 169 atoms): 8 to 56 s each on one H200.", "r²SCAN single points at the search's sites, with the search for lower states, in our DFT code, 3 runs (169 atoms): 100 to 118 s each on one H200.", "r²SCAN single points at the search's sites, with the search for lower states, in our DFT code (169 atoms): 103 s on one H100.", "rough r²SCAN relaxations of a search, in our DFT code (169 atoms): 53 s on one H100.", "r²SCAN relaxation and single point, in our DFT code, 2 runs (168 to 169 atoms): 14 to 17 s each on one H100.", "single points in HSE06, DD-PBE0, HISS, with the search for lower states, in our DFT code, 17 runs (168 to 169 atoms): 38 to 60 s each on one H200.", "HSE06 relaxation and single point, in our DFT code, 4 runs (169 atoms): 24 to 27 s each on one H100.", "r²SCAN relaxation and single point, in our DFT code, 7 runs (169 atoms): 12 to 16 s each on one H200.", "HSE06 relaxation and single point, in our DFT code, 8 runs (168 to 169 atoms): 20 to 26 s each on one H200.", "single points in r²SCAN, HSE06, DD-PBE0, HISS, with the search for lower states, in our DFT code (168 atoms): 119 s on one H200.", "single points in HSE06, with the search for lower states, in our DFT code (168 atoms): 37 s on one H200.", "the whole cell's rough r²SCAN force constants, by finite differences, in our DFT code, 14 runs (169 atoms): 123 to 155 s each on one H200.", "r²SCAN saddle search and single point, in our DFT code, 8 runs (169 atoms): 15 to 23 s each on one H200.", "HSE06 saddle search and single point, in our DFT code, 8 runs (169 atoms): 28 to 34 s each on one H200.", "the molecule H₂ in each method, in our DFT code (2 atoms): 50 s on one H200.", "r²SCAN saddle search and single point, in our DFT code, 2 runs (169 atoms): 347 to 832 s each on 8 vCPUs (Intel Xeon).", "single points in HSE06, DD-PBE0, HISS, with the search for lower states, in our DFT code, 5 runs (169 atoms): 43 to 70 s each on one H100.", "HSE06 saddle search and single point, in our DFT code, 2 runs (169 atoms): 37 s each on one H100.", "the whole cell's rough r²SCAN force constants, by finite differences, in our DFT code, 2 runs (169 atoms): 142 to 168 s each on one H100.", "r²SCAN force constants by finite differences, in our DFT code, 7 runs (169 atoms): 12 to 23 s each on one H200.", "r²SCAN force constants by finite differences, in our DFT code (169 atoms): 18 s on one H100.", "r²SCAN relaxation and single point, in our DFT code, 6 runs (168 to 169 atoms): 157 to 455 s each on 8 vCPUs (AMD EPYC, Intel Xeon).", "r²SCAN force constants by finite differences, in our DFT code, 3 runs (169 atoms): 575 to 782 s each on 8 vCPUs (Intel Xeon)."]}